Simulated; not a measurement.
{"material": "amorphous SiO₂/largely crystalline HfO₂ with an oxide layer of 50% Tb and 50% Ti", "family": "dipole layers between amorphous silica and largely crystalline hafnia", "design": {"dopant": "Tb", "codopant": "Ti", "share": 50}, "added_cations_1e14_per_cm2": {"Tb": 3.63, "Ti": 3.63}, "method": "Learned potentials made this structure. NEP89 quenched the two films, and PET-MAD relaxed them, and then, with every mass set to 25 u, melted the middle of the stack at 5000 K, held it at 3200 K for 4.5 ps, cooled it to 1400 K in 9 ps and then to 100 K, and relaxed it. r²SCAN in our DFT code at 500 eV (PAW, Γ point, dipole correction) then relaxed it for up to 12 steps, towards 0.12 eV/Å. Atoms tagged 0 stayed where the potentials put them, and those tagged 2 moved as one body. The undoped stacks' and crystalline oxides' values were calculated beforehand in our DFT code, with the same PAW files. A threshold shift is the vacuum step of a blank, which is the same stack with a layer of HfO₂, less this stack's. The learned potential is poor for open 4f shells, so it melted Y in place of Tb, and only the DFT relaxation tells the two apart. There Tb is trivalent, with its 4f electrons held in the core, so their levels are left out of the gap.", "check_against_measurements": "This method missed its check: for six elements, differences between mean shifts were 0.32 V off, where 0.25 was allowed and predicting no change gives 0.44. That supports a large change's direction, and not its size. The other quantities are unchecked. No measured shift was compared for Tb. Measured with Ti alone, in other stacks: about +0.25 V for 1 nm of its oxide (Maeng et al., Applied Physics Letters 96, 082905, 2010).", "limits": "There is no silicon channel, gate metal or fixed charge, and the layer was put at the interface by hand. The potentials have no explicit long-range electrostatics. PET-MAD's energies favour large dipoles more than r²SCAN's do, so it probably exaggerates differences between layers. The slab's free faces can set its gap. The melt's height is fixed by an assumed volume for each oxide, which the added thickness mostly repeats.", "note": "This is one small glass. Its step scatters from glass to glass by 0.6 to 1.2 V, depending on the layer, so only the mean of many is a prediction. A state's shares are as our DFT code divides it among the atoms, and another division would give other shares.", "caution": "Some of these results are doubtful; see the notes after them.", "zero_of_the_shifts": "The blank only adds HfO₂ to HfO₂, which should shift nothing, yet its vacuum step lies 0.26 ± 0.05 V from that of the stack with no layer, for an unknown cause. So the zero of these shifts is unsure by about that much, and those from the blank were mostly more negative than the measured ones. This layer's mean shift is negative from the blank and positive from the stack with no layer, so the calculation doesn't show which way it moves a threshold.", "threshold_shift_of_all_cells_V": {"mean": -0.234, "standard_error": 0.068, "cells": 128, "mean_from_the_stack_with_no_layer": 0.031}, "r2SCAN": {"vacuum_step_hafnia_less_silica_eV": -0.819, "slab_gap_eV": 3.236, "highest_filled_state_shares": {"O": 0.96, "Si": 0.0, "Hf": 0.04, "Ti": 0.01, "Tb": 0.0}, "lowest_empty_state_shares": {"O": 0.18, "Si": 0.01, "Hf": 0.02, "Ti": 0.78, "Tb": 0.01}, "threshold_shift_V": -1.036, "largest_force_left_eV_per_angstrom": 0.094, "dopants": {"Tb": {"effective_coordination_number": 5.45, "oxygen_bond_angstrom": 2.277, "share_of_its_oxygens_on_Si": 0.56, "share_of_its_oxygens_on_Hf": 0.33}, "Ti": {"effective_coordination_number": 4.35, "oxygen_bond_angstrom": 1.874, "share_of_its_oxygens_on_Si": 0.44, "share_of_its_oxygens_on_Hf": 0.38}}, "Si_O_Si_bridges": 41, "oxygens_on_one_Si": 14, "O_O_bonds": 0}, "structure_from_the_learned_potentials": {"cell_angstrom": [10.5, 10.5, 29.0], "elements": "O O O O O O O O O O Si O O Si O Si O Si Si Si O O Si O Si Si O O O O O O O O O Si Si Si Si O O O O Si Si Si Si O O O O O O Si O Si Si Si O Si Si O O O Si O O O O O O O Hf O O Hf O O O Hf Hf O Hf O Hf Hf Hf Hf O Hf O O Hf O O O Hf Hf Hf O O O O O O O O O O O O Hf Hf O Hf Hf O O O Hf O O Hf O O O O O Hf O O O O O O Hf O O Hf O O O O Hf Ti O O O O O Tb O O O O Tb Ti O O Ti Tb O O O Tb Ti", "tags": "0000001010011001100101110011100000010111111100110101001010111010101111111112112222111122112121221122222111122212112212111111212121221221221122221111111111111111111111", "positions_angstrom": [[5.554, 1.892, 6.175], [6.562, 4.452, 5.667], [10.26, 9.547, 7.612], [0.335, 1.472, 8.731], [4.855, 10.169, 7.539], [3.696, 0.195, 5.199], [0.212, 8.102, 14.814], [0.95, 10.071, 5.285], [1.154, 8.442, 12.354], [6.982, 8.707, 7.64], [5.445, 3.518, 6.469], [5.554, 5.069, 12.799], [7.328, 1.154, 11.162], [2.313, 3.588, 6.103], [0.058, 5.784, 7.878], [3.444, 7.202, 9.45], [0.442, 7.222, 10.091], [0.138, 5.9, 6.263], [1.889, 1.726, 8.335], [7.032, 7.208, 16.312], [4.656, 7.613, 8.444], [2.376, 6.538, 8.438], [1.186, 8.996, 13.895], [7.876, 3.372, 9.428], [2.177, 0.62, 5.659], [10.296, 10.442, 8.941], [8.041, 5.342, 12.09], [3.275, 1.199, 12.356], [9.435, 2.323, 11.394], [8.821, 9.131, 5.582], [3.919, 3.954, 6.011], [5.776, 3.847, 8.059], [0.394, 7.495, 5.914], [2.238, 0.575, 7.267], [6.264, 9.827, 5.399], [5.95, 0.354, 10.839], [7.304, 8.705, 6.027], [3.535, 1.951, 10.983], [1.002, 6.016, 9.144], [0.523, 10.476, 13.891], [8.79, 0.574, 9.349], [6.346, 5.524, 10.126], [2.744, 8.524, 10.152], [2.656, 4.902, 11.228], [7.601, 5.665, 6.109], [6.919, 4.729, 8.863], [6.336, 8.741, 12.884], [5.0, 1.543, 10.404], [7.612, 5.646, 7.731], [3.611, 6.14, 10.674], [9.173, 5.46, 5.662], [5.824, 6.464, 15.385], [2.057, 3.175, 7.65], [10.387, 9.056, 6.07], [0.382, 9.79, 10.297], [5.102, 0.3, 6.055], [6.581, 5.836, 11.736], [5.566, 8.991, 8.405], [1.371, 4.82, 10.177], [1.226, 8.471, 10.756], [8.417, 1.999, 10.166], [7.103, 7.134, 5.572], [5.974, 0.69, 15.696], [1.957, 2.213, 5.236], [10.005, 6.7, 15.169], [1.336, 4.87, 5.753], [5.968, 9.604, 9.827], [3.017, 6.215, 14.982], [3.505, 3.554, 11.101], [6.28, 7.437, 11.926], [2.617, 1.524, 9.728], [7.829, 9.238, 13.133], [3.044, 1.356, 19.272], [1.218, 1.726, 20.155], [3.645, 9.904, 19.053], [1.316, 7.27, 22.269], [3.959, 8.424, 16.879], [8.218, 7.583, 20.182], [8.316, 5.905, 23.745], [10.066, 4.605, 23.374], [4.819, 2.021, 22.272], [4.819, 5.902, 23.741], [9.784, 4.328, 20.028], [4.786, 2.074, 20.168], [1.206, 4.766, 17.801], [10.207, 7.915, 19.312], [6.564, 9.854, 23.371], [6.569, 4.609, 23.372], [8.48, 6.937, 15.599], [7.361, 9.768, 20.02], [6.565, 8.382, 21.979], [10.108, 5.994, 18.761], [1.316, 2.019, 22.273], [0.982, 8.526, 17.919], [1.315, 8.71, 23.794], [8.314, 0.652, 23.748], [5.423, 10.002, 17.538], [10.174, 1.271, 18.733], [10.064, 9.856, 23.372], [3.067, 3.131, 21.987], [10.067, 3.132, 21.986], [8.313, 8.711, 23.791], [4.82, 3.462, 23.798], [10.261, 3.365, 18.325], [9.205, 1.312, 16.876], [4.546, 6.903, 20.097], [2.772, 6.094, 18.227], [4.813, 0.652, 23.744], [10.066, 8.381, 21.982], [3.066, 8.383, 21.982], [0.476, 5.848, 16.164], [8.316, 7.27, 22.267], [3.405, 5.055, 19.831], [6.987, 6.358, 17.664], [4.815, 7.27, 22.267], [3.068, 4.605, 23.374], [6.67, 0.633, 18.76], [1.317, 5.901, 23.742], [7.304, 3.8, 14.732], [6.512, 6.336, 19.534], [7.833, 4.696, 19.805], [1.438, 7.628, 20.22], [7.51, 1.946, 15.917], [5.232, 8.614, 14.078], [8.317, 3.462, 23.798], [9.263, 9.876, 19.264], [10.064, 5.853, 21.786], [1.383, 4.617, 19.988], [8.316, 2.019, 22.274], [5.34, 4.564, 19.447], [1.316, 3.459, 23.801], [3.059, 0.604, 21.787], [5.569, 10.106, 12.234], [3.066, 5.854, 21.787], [10.062, 0.603, 21.788], [2.763, 8.15, 18.642], [4.816, 8.71, 23.795], [6.564, 0.604, 21.787], [6.617, 2.914, 19.348], [1.339, 1.092, 17.678], [1.313, 0.651, 23.746], [6.568, 5.854, 21.784], [6.569, 3.132, 21.984], [3.065, 9.857, 23.372], [5.762, 4.726, 14.585], [2.943, 3.4, 18.359], [0.591, 3.29, 14.002], [6.137, 8.653, 19.053], [2.167, 5.114, 12.74], [8.797, 1.737, 14.238], [4.171, 0.261, 14.054], [2.824, 1.45, 15.294], [8.521, 2.221, 20.107], [6.695, 8.753, 16.494], [4.233, 1.322, 17.534], [9.156, 0.35, 12.678], [3.996, 7.61, 15.202], [1.829, 3.733, 16.107], [6.923, 3.034, 17.458], [1.407, 4.838, 14.426], [9.083, 3.816, 13.13], [4.613, 3.623, 15.427], [10.202, 5.687, 13.898], [2.724, 9.007, 14.418], [0.573, 1.583, 15.505], [3.453, 2.668, 16.491]]}, "structure_after_r2SCAN": {"cell_angstrom": [10.5, 10.5, 29.0], "elements": "O O O O O O O O O O Si O O Si O Si O Si Si Si O O Si O Si Si O O O O O O O O O Si Si Si Si O O O O Si Si Si Si O O O O O O Si O Si Si Si O Si Si O O O Si O O O O O O O Hf O O Hf O O O Hf Hf O Hf O Hf Hf Hf Hf O Hf O O Hf O O O Hf Hf Hf O O O O O O O O O O O O Hf Hf O Hf Hf O O O Hf O O Hf O O O O O Hf O O O O O O Hf O O Hf O O O O Hf Ti O O O O O Tb O O O O Tb Ti O O Ti Tb O O O Tb Ti", "tags": "0000001010011001100101110011100000010111111100110101001010111010101111111112112222111122112121221122222111122212112212111111212121221221221122221111111111111111111111", "positions_angstrom": [[5.554, 1.892, 6.175], [6.562, 4.452, 5.667], [10.26, 9.547, 7.612], [0.335, 1.472, 8.731], [4.855, 10.169, 7.539], [3.696, 0.195, 5.199], [0.358, 8.158, 14.77], [0.95, 10.071, 5.285], [1.238, 8.421, 12.314], [6.982, 8.707, 7.64], [5.445, 3.518, 6.469], [5.648, 5.127, 12.737], [7.366, 1.224, 11.114], [2.313, 3.588, 6.103], [0.058, 5.784, 7.878], [3.429, 7.228, 9.41], [0.451, 7.219, 10.07], [0.138, 5.9, 6.263], [1.889, 1.726, 8.335], [7.203, 7.269, 16.147], [4.656, 7.613, 8.444], [2.375, 6.541, 8.401], [1.328, 9.029, 13.831], [7.897, 3.395, 9.387], [2.177, 0.62, 5.659], [10.296, 10.442, 8.941], [8.14, 5.403, 11.976], [3.437, 1.296, 12.297], [9.521, 2.342, 11.279], [8.821, 9.131, 5.582], [3.919, 3.954, 6.011], [5.776, 3.847, 8.059], [0.394, 7.495, 5.914], [2.238, 0.575, 7.267], [6.264, 9.827, 5.399], [6.019, 0.383, 10.77], [7.304, 8.705, 6.027], [3.632, 1.979, 10.883], [1.018, 6.012, 9.129], [0.694, 10.516, 13.793], [8.783, 0.577, 9.297], [6.343, 5.543, 10.099], [2.721, 8.562, 10.068], [2.76, 4.896, 11.136], [7.601, 5.665, 6.109], [6.919, 4.729, 8.863], [6.464, 8.789, 12.789], [5.055, 1.521, 10.241], [7.612, 5.646, 7.731], [3.641, 6.193, 10.633], [9.173, 5.46, 5.662], [5.958, 6.502, 15.299], [2.057, 3.175, 7.65], [10.387, 9.056, 6.07], [0.34, 9.788, 10.316], [5.102, 0.3, 6.055], [6.667, 5.889, 11.678], [5.566, 8.991, 8.405], [1.418, 4.821, 10.153], [1.23, 8.473, 10.724], [8.45, 2.023, 10.103], [7.103, 7.134, 5.572], [6.151, 0.747, 15.552], [1.957, 2.213, 5.236], [10.138, 6.735, 14.993], [1.336, 4.87, 5.753], [6.023, 9.596, 9.808], [3.141, 6.26, 14.896], [3.644, 3.588, 10.893], [6.379, 7.489, 11.833], [2.616, 1.496, 9.724], [7.963, 9.277, 13.002], [3.229, 1.44, 19.124], [1.412, 1.854, 20.001], [3.838, 9.99, 18.898], [1.512, 7.406, 22.086], [4.171, 8.488, 16.745], [8.421, 7.695, 20.004], [8.511, 6.04, 23.562], [10.262, 4.741, 23.191], [5.014, 2.157, 22.089], [5.014, 6.037, 23.558], [9.975, 4.467, 19.86], [4.98, 2.188, 19.99], [1.39, 4.862, 17.644], [10.406, 8.034, 19.103], [6.76, 9.99, 23.188], [6.764, 4.744, 23.189], [8.592, 6.95, 15.347], [7.559, 9.876, 19.85], [6.76, 8.517, 21.796], [10.311, 6.103, 18.593], [1.511, 2.155, 22.09], [1.2, 8.604, 17.725], [1.51, 8.846, 23.611], [8.51, 0.788, 23.565], [5.614, 10.074, 17.384], [10.361, 1.381, 18.61], [10.26, 9.991, 23.189], [3.263, 3.266, 21.804], [10.262, 3.267, 21.803], [8.509, 8.846, 23.608], [5.015, 3.597, 23.615], [10.456, 3.47, 18.182], [9.37, 1.417, 16.77], [4.72, 7.028, 19.902], [2.964, 6.18, 18.057], [5.008, 0.788, 23.561], [10.262, 8.517, 21.799], [3.262, 8.518, 21.799], [0.564, 5.852, 16.003], [8.511, 7.405, 22.084], [3.604, 5.157, 19.662], [7.238, 6.436, 17.508], [5.011, 7.405, 22.084], [3.263, 4.741, 23.191], [6.859, 0.718, 18.584], [1.512, 6.036, 23.559], [7.479, 3.834, 14.592], [6.709, 6.45, 19.361], [8.025, 4.806, 19.642], [1.618, 7.754, 20.04], [7.688, 2.002, 15.782], [5.388, 8.644, 13.996], [8.513, 3.598, 23.615], [9.457, 9.981, 19.09], [10.259, 5.988, 21.603], [1.586, 4.734, 19.819], [8.512, 2.154, 22.091], [5.538, 4.681, 19.255], [1.511, 3.595, 23.618], [3.254, 0.739, 21.604], [5.673, 10.157, 12.178], [3.262, 5.99, 21.604], [10.257, 0.739, 21.606], [2.968, 8.232, 18.491], [5.011, 8.845, 23.612], [6.759, 0.739, 21.604], [6.801, 3.029, 19.171], [1.526, 1.175, 17.56], [1.509, 0.786, 23.563], [6.763, 5.989, 21.601], [6.764, 3.268, 21.802], [3.26, 9.992, 23.189], [5.938, 4.767, 14.5], [3.143, 3.485, 18.207], [0.703, 3.336, 13.896], [6.346, 8.743, 18.894], [2.355, 5.055, 12.668], [8.958, 1.76, 14.108], [4.322, 0.31, 13.998], [2.966, 1.52, 15.188], [8.705, 2.317, 19.932], [6.896, 8.816, 16.334], [4.416, 1.392, 17.382], [9.336, 0.358, 12.55], [4.144, 7.64, 15.09], [2.0, 3.803, 15.969], [7.069, 3.135, 17.282], [1.546, 4.87, 14.319], [9.217, 3.857, 12.997], [4.78, 3.647, 15.268], [10.39, 5.768, 13.7], [2.873, 9.041, 14.32], [0.724, 1.647, 15.388], [3.619, 2.735, 16.367]]}, "notes_on_the_results": {"known_limit": "Where our DFT code holds a lanthanide's 4f shell in the core, it uses pslibrary's PAW files with an added f projector. That projector was set by agreement with VASP, so a repeat in VASP isn't wholly independent. "}, "run_times": ["melt and quench of 2 cells with the learned potential PET-MAD, 64 runs (166 atoms): 2,041 to 7,983 s each on 4 vCPUs (AMD EPYC, Intel Xeon).", "r²SCAN relaxation in our DFT code, 128 runs (166 atoms): 125 to 1,268 s each on 16 vCPUs (AMD EPYC, Intel Xeon).", "HSE06 single point in our DFT code, 4 runs (166 atoms): 578 to 921 s each on 16 vCPUs (AMD EPYC, Intel Xeon)."]}